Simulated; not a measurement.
{"formula": "Ca2MgPd5Ga2", "space_group": "P4/mbm", "property": "relaxed structure and formation energy", "method": {"name": "r²SCAN", "program": "dft", "known_error": "On alloys and other crystals with few anions or none in our tests, it missed measured formation enthalpies by 0.05 eV per atom and volumes by 1.5% on average. Its competing phases and elements may have used any of our builds. Put on one zero, their energies agreed within 0.13 meV per atom in nine of ten, but about one magnetic run in fifty ended in another state."}, "notes": ["A learned potential took the relaxation's first steps, and DFT finished it. No distortion of lower symmetry was looked for, except any that an order of spins or orbitals brings, so the crystal may be unstable against one.", "The hull is built from a list of measured and predicted phases of these elements, in the same method. Most of those were relaxed by a learned potential and then loosely by DFT, which in a few left the potential's cell as it was.", "In our tests the cohesive energies of 22 transition metals missed by 0.4 eV per atom on average, and a compound carries its elements' errors in proportion.", "The states at the Fermi level are averaged over about 0.1 eV.", "A label such as Pd1 counts that element's sites, in the structure's order.", "Our list of phases has no other structure of this formula, so none was compared."], "structure": {"cell": {"a": 9.884, "c": 3.673}, "sites": [["Ca", "4g", 0.1744, 0.6744, 0], ["Mg", "2a", 0, 0, 0], ["Pd", "2c", 0, 0.5, 0.5], ["Pd", "8j", 0.067, 0.2082, 0.5], ["Ga", "4g", 0.3759, 0.8759, 0]], "relaxed_in": "r²SCAN", "before_relaxation": {"source": "a calculated one from the Alexandria database", "space_group": "P4/mbm", "cell": {"a": 9.952, "c": 3.709}, "sites": [["Ca", "4g", 0.1749, 0.6749, 0], ["Mg", "2a", 0, 0, 0], ["Pd", "2c", 0, 0.5, 0.5], ["Pd", "8j", 0.0668, 0.2064, 0.5], ["Ga", "4g", 0.3771, 0.8771, 0]]}}, "values": {"formation_energy_eV_per_atom": -0.717, "energy_above_hull_meV_per_atom": 77, "cohesive_energy_eV_per_atom": 3.92, "band_gap_eV": 0.0, "states_at_fermi_level_per_eV_per_atom": 0.37, "unenhanced_sommerfeld_coefficient_mJ_per_K2_per_mol_of_atoms": 0.87, "density_g_per_cm3": 7.18, "volume_Å3_per_atom": 17.94, "magnetic_order": "none", "dimensions_of_bonding": 3, "is_polar": false, "nearest_neighbours_Å": {"Pd–Ga": 2.53, "Ca–Ga": 2.82, "Mg–Pd": 2.84}, "neighbours": {"Ca": "3 Ga (1 at 2.82 and 2 at 2.99 Å) and 10 Pd (2 at 3.05, 4 at 3.17 and 4 at 3.23 Å)", "Mg": "8 Pd at 2.84 Å [cube]", "Pd1": "4 Ga at 2.53 Å, 4 Pd at 2.96 Å and 4 Ca at 3.05 Å", "Pd2": "2 Ga at 2.54 Å (93° apart), 2 Mg at 2.84 Å, 4 Pd (1 at 2.96, 2 at 3.06 and 1 at 3.14 Å) and 4 Ca (2 at 3.17 and 2 at 3.23 Å)", "Ga": "6 Pd (2 at 2.53 and 4 at 2.54 Å) and 3 Ca (1 at 2.82 and 2 at 2.99 Å)"}, "shortest_distances_of_other_pairs_Å": {"Ga–Ga": 3.47, "Ca–Mg": 3.65, "Ca–Ca": 3.67, "Mg–Mg": 3.67, "Mg–Ga": 3.91}, "lowest_mixture_of_other_formulas": [{"formula": "Ca2Pd3Ga", "space_group": "R-3m", "share_of_atoms": 0.4, "formation_energy_eV_per_atom": -0.809, "structure_is_from": "Alexandria"}, {"formula": "CaPd3Ga2", "space_group": "Imma", "share_of_atoms": 0.4, "formation_energy_eV_per_atom": -0.818, "structure_is_from": "our own calculations"}, {"formula": "MgPd", "space_group": "Pm-3m", "share_of_atoms": 0.2, "formation_energy_eV_per_atom": -0.717, "structure_is_from": "the Materials Project"}], "energy_above_that_mixture_meV_per_atom": 77}, "notes_on_the_results": {"notes": ["The formation energy is relative to fcc Ca, hcp Mg, fcc Pd (ferromagnetic in r²SCAN, unlike the real metal; the moments lower that metal by about 10 meV per Pd atom) and α-Ga.", "No lower state came from starting with parallel spins."]}, "run_times": {"relaxation_and_ground_state": ["The learned potential PET-MAD, first guess at the structure, which DFT may not use (20 atoms): 16 s on 4 vCPUs (Intel Xeon).", "r²SCAN single point, 4 runs (20 atoms): from 36 s (90 k-points, light settings) to 63 s (90 k-points, spin-polarised, light settings) on 4 vCPUs (Intel Xeon), summing to 3.0 min.", "r²SCAN single point (20 atoms, 252 k-points): 18 s on 16 vCPUs (Intel Xeon).", "r²SCAN relaxation, 2 runs (20 atoms): 20 s (108 k-points, 6 steps) and 31 s (252 k-points, 5 steps) on 16 vCPUs (Intel Xeon).", "r²SCAN single point with band energies (20 atoms, 126 k-points, bands at 87 k-points): 28 s on 16 vCPUs (Intel Xeon).", "Together these used 39 vCPU-minutes."]}}